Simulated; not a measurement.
{"formula": "Ni5Pt7", "space_group": "Pmmm", "property": "Bader charges", "method": {"name": "r²SCAN, with Bader's analysis of the density", "program": "our DFT code", "known_error": "In our tests on over 100 crystals, our DFT code's and VASP's mean charges of an element differed by 0.01 e in the median, and by about 0.3 e at most, in perchlorates, where our DFT code's match a calculation with all the electrons."}, "notes": ["Sites are numbered by element in the order of the structure's list, and are given only where an element's atoms differ by 0.05 e or more.", "A Bader charge is not an oxidation state: in a salt it's usually smaller, and in an alloy it also counts how the atoms share the space.", "Our own script averages the atoms' charges, and gives any maximum of the density on a bond between two like atoms of a non-metal or metalloid to those atoms.", "Electrons between the atoms, as in an electride, count as an atom's unless the density has a maximum there.", "The values leave out spin–orbit coupling.", "The remaining notes are on the crystal's structure and ground state.", "r²SCAN can give a metal moments that are too large, or that the real one lacks, and can choose the wrong order."], "values": {"mean_charges_e": {"Ni": 0.33, "Pt": -0.23}, "charges_of_unlike_sites_e": {"Ni1": 0.51, "Ni2": 0.28, "Ni3": 0.29, "Pt1": -0.09, "Pt2": -0.24, "Pt3": -0.27}, "mean_basin_volumes_Å3": {"Ni": 10.8, "Pt": 15.8}}, "structure": {"cell": {"a": 2.713, "b": 7.573, "c": 8}, "sites": [["Ni", "1a", 0, 0, 0], ["Ni", "2p", 0.5, 0.2592, 0.5], ["Ni", "2r", 0, 0.5, 0.3511], ["Pt", "1e", 0, 0.5, 0], ["Pt", "2q", 0, 0, 0.3355], ["Pt", "4v", 0.5, 0.2555, 0.1761]], "relaxed_in": "r²SCAN", "starting_structure": "a calculated one from the Alexandria database"}, "ground_state": {"method": "r²SCAN", "program": "our DFT code", "energy_above_hull_meV_per_atom": 78, "magnetic_order": "ferromagnetic"}, "notes_on_the_results": {"notes": ["The remaining notes are on the crystal's structure and ground state.", "Another structure of this formula, one from Alexandria in space group C2/m, lies 32 meV per atom below the crystal."]}, "run_times": {"this_property": ["Our DFT code, r²SCAN single point with Bader charges (12 atoms, 550 k-points, spin-polarised): 93 s on 16 vCPUs (Intel Xeon)."]}}